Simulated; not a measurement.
{"formula": "Sr2MnO3S", "space_group": "P4/nmm", "property": "magnetic moments under pressure", "method": {"name": "r²SCAN, from cells of slightly less and more volume with the shape and atoms relaxed, at 0 K", "program": "dft", "known_error": "In our tests of r²SCAN on three strongly magnetic metals, the net moment's fall with pressure was within 12% of the measured one in two of them, but three times too small in YFe₂, and in 29 crystals whose d ln m/d ln V was 1 or more, another meta-GGA found no magnetic order in half, and typically differed by a factor of two in the rest."}, "notes": ["The remaining notes are on the crystal's structure and ground state.", "Without a U, r²SCAN can turn an insulating oxide or halide with moments into a metal.", "r²SCAN can give a metal moments that are too large, or that the real one lacks, and can choose the wrong order."], "caution": "The crystal's structure or ground state is in some doubt; see the notes after the results.", "structure": {"origin_choice": 2, "cell": {"a": 3.928, "c": 13.573}, "sites": [["Sr", "2c", 0.25, 0.25, 0.0985], ["Sr", "2c", 0.25, 0.25, 0.3613], ["Mn", "2c", 0.25, 0.25, 0.7779], ["O", "2c", 0.25, 0.25, 0.9161], ["O", "4f", 0.75, 0.25, 0.2253], ["S", "2c", 0.25, 0.25, 0.5953]], "relaxed_in": "r²SCAN", "starting_structure": "a calculated one from the Alexandria database"}, "values": {"log_moment_slope_with_log_volume": 0.41, "hydrostatic_bulk_modulus_GPa": 91.3}, "ground_state": {"method": "r²SCAN", "program": "dft", "energy_above_hull_meV_per_atom": 121, "magnetic_order": "antiferromagnetic"}, "notes_on_the_results": {"notes": ["With 2% less and more volume (steps of 0.02 in ln V), and the shape and atoms relaxed, in the same magnetic order, the pressure changes by +1.96 and −1.69 GPa, which is a bulk modulus of 91.3 GPa. Each 1% of volume changes a by 0.26% and c by 0.48%.", "The integral of the spin density's size, which is 0.50 μB per atom, changes by −0.83% when squeezed and by +0.81% when stretched, so d ln m/d ln V is 0.41.", "The remaining notes are on the crystal's structure and ground state.", "In its magnetic order, a distortion strains the crystal by up to 0.8%, which is averaged out in the structure that is given."]}, "run_times": {"this_property": ["r²SCAN relaxation in a fixed cell, 9 runs (28 atoms, 240 k-points, spin-polarised): from 61 s (2 steps) to 3.4 min (6 steps) on 16 vCPUs, summing to 19 min."]}}